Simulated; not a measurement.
{"formula": "Cs3Mn2I8", "space_group": "R-3m", "property": "band gap", "method": {"name": "HSE06, without phonons or spin–orbit coupling", "program": "dft", "known_error": "In our tests HSE06 and r²SCAN disagreed on which magnets are half-metals, as on Co₂MnSi and Co₂FeSi, and we have no test of one spin's gap against measurement."}, "notes": ["HSE06 exaggerates a metal's splitting of the spins, and can make a half-metal of one that really has no such gap, or no moments.", "The calculation keeps the crystal's symmetry, so it could miss a gap that needs orbitals or charges to order, or atoms to pair.", "The remaining notes are on the crystal's structure and ground state.", "r²SCAN+U+rVV10 can choose the wrong magnetic order, or give one to a crystal that really has none."], "caution": "The crystal's structure or ground state is in some doubt; see the notes after the results.", "structure": {"cell": {"a": 8.031, "c": 32.148}, "sites": [["Cs", "3a", 0, 0, 0], ["Cs", "6c", 0, 0, 0.2061], ["Mn", "6c", 0, 0, 0.4031], ["I", "6c", 0, 0, 0.3206], ["I", "18h", 0.1592, 0.8408, 0.1046]], "relaxed_in": "r²SCAN+U+rVV10 (U = 1.7 eV on Mn)", "starting_structure": "a calculated one from the Alexandria database"}, "values": {"band_gap_eV": 0.0, "gap_of_one_spin_eV": 4.51, "sizes_of_the_largest_moments_within_atomic_spheres_μB": {"Mn": 4.4}}, "ground_state": {"method": "r²SCAN+U+rVV10", "program": "dft", "energy_above_hull_meV_per_atom": 76, "band_gap_eV": 0.0, "band_gap_with_spin_orbit_eV": 0.0, "magnetic_order": "ferromagnetic", "kind_of_order_is_decided_in_this_method": false}, "notes_on_the_results": {"notes": ["It is a half-metal in HSE06: the minority spin has a gap of 4.51 eV, with the Fermi level about 0.6 eV above the gap's lower edge.", "In r²SCAN+U+rVV10 it is a half-metal too.", "The remaining notes are on the crystal's structure and ground state.", "The magnetic order is undecided, since the lowest states are too close to rank with confidence.", "The Mn ions lie on a symmetry axis and, by a rough count from the net moment, may have their d level partly filled. Uniform strains that split it led to no clearly lower state, but no run started from a Jahn–Teller distortion that alternates from ion to ion. So r²SCAN+U+rVV10 could have missed a gap that needs such a distortion, or an order of the orbitals or charges.", "The crystal comes out as a metal with its U, which suits insulators: a U favours moments, and an order of charges or orbitals that would open a gap can be missed.", "Spin–orbit coupling takes the ground state's density of states at the Fermi level from 0.54 to 0.41 per eV per atom."]}, "run_times": {"this_property": ["HSE06 single point with band energies, 2 runs (13 atoms, 36 k-points, bands at 6 k-points, spin-polarised): 61 s to 2.5 min each on 32 vCPUs.", "PBEsol+U single point, 2 runs (13 atoms, 4 k-points, spin-polarised): 10 to 17 s each on 4 vCPUs (Intel Xeon).", "PBEsol+U search for the lowest filling of the orbitals (13 atoms, 4 k-points, spin-polarised, light settings): 25 s on 4 vCPUs (Intel Xeon).", "Together these used 1.9 vCPU-hours."]}}